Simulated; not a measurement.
{"formula": "NaNpCl6", "space_group": "C2/m", "property": "band gap", "method": {"name": "HSE06, without phonons or spin–orbit coupling", "program": "dft", "known_error": "We have no test on such magnets, and in our tests on four magnetic dioxides of actinides HSE06 missed the measured gap by 0.3 eV on average."}, "notes": ["Spin–orbit coupling, which is left out, splits a partly filled f shell, and may change this gap markedly.", "Coordinates of k are in the reciprocal axes of the conventional cell.", "The remaining notes are on the crystal's structure and ground state.", "A partly filled 5f shell has several states in r²SCAN, and a calculation can end in one that is up to 0.1 eV per atom above the lowest, with another gap and another ranking of the magnetic orders.", "The ground state's moments on neptunium are the spins alone, without the orbital moments that spin–orbit coupling brings. The real moments on neptunium, and their order, may be quite different, or they may vanish.", "r²SCAN puts the filled 5f levels of neptunium too high and the empty ones too low, so the real gap may be much wider than r²SCAN's, as it was by 1.5 to 2 eV in our tests of three dioxides.", "r²SCAN+rVV10 can choose the wrong magnetic order, or give one to a crystal that really has none."], "caution": "The crystal's structure or ground state is in some doubt; see the notes after the results.", "values": {"band_gap_eV": 2.38, "gap_type": "direct", "valence_top_at": "zone-boundary point k = (0, 0, 0.5)", "conduction_bottom_at": "zone-boundary point k = (0, 0, 0.5)", "least_direct_gap_eV": 2.38, "band_gap_with_spin_orbit_eV": null}, "structure": {"cell": {"a": 6.65, "b": 10.794, "c": 6.542, "beta": 106.35}, "sites": [["Na", "2a", 0, 0, 0], ["Np", "2d", 0, 0.5, 0.5], ["Cl", "4i", 0.2465, 0, 0.7213], ["Cl", "8j", 0.2141, 0.3372, 0.743]], "relaxed_in": "r²SCAN+rVV10", "starting_structure": "a calculated one from the Alexandria database"}, "ground_state": {"method": "r²SCAN+rVV10", "program": "dft", "energy_above_hull_meV_per_atom": 23, "band_gap_eV": 0.9, "band_gap_with_spin_orbit_eV": 0.79, "magnetic_order": "ferromagnetic", "kind_of_order_is_decided_in_this_method": false}, "notes_on_the_results": {"notes": ["Both edges belong to the majority spin.", "HSE06 with spin–orbit coupling isn't set up here for magnets. The change that the coupling makes in r²SCAN+rVV10 would leave a gap of 2.26 eV, but what it does to this partly filled shell there needn't hold in HSE06.", "The remaining notes are on the crystal's structure and ground state.", "The magnetic order is undecided, since the states that were compared may fill their orbitals differently."]}, "run_times": {"this_property": ["HSE06 single point with band energies, 2 runs (8 atoms, 30 k-points, bands at 4 k-points, spin-polarised): 2.3 to 2.7 min each on 16 vCPUs (AMD EPYC).", "PBEsol+U single point, 2 runs (8 atoms, 18 k-points, spin-polarised): 5 to 9 s each on 4 vCPUs (AMD EPYC).", "PBEsol+U search for the lowest filling of the orbitals (8 atoms, 18 k-points, spin-polarised, light settings): 20 s on 4 vCPUs (AMD EPYC).", "Together these used 83 vCPU-minutes."]}}